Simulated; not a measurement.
{"formula": "CuGaCl4", "space_group": "P-42c", "property": "refractive index and optical absorption", "method": {"name": "r²SCAN by independent particles, moved to HSE06's gap, without excitons, local fields, phonons or spin–orbit coupling", "program": "dft", "known_error": "In our tests on 54 crystals with direct gaps over 1.2 eV, it missed the refractive index measured below the gap by 3% on average, while Abbe numbers were about a quarter too high, and absorption near the edge was often only half the measured."}, "notes": ["The onsets share the error of HSE06's gap. In our tests on 80 compounds of Cu or Ag, HSE06 missed the measured gap by 0.35 eV on average, and was usually too narrow.", "The remaining notes are on the crystal's structure and ground state.", "r²SCAN puts Cu's and Ag's filled d levels too high, so such a compound's gap is typically 1 to 2 eV too narrow, and can close."], "structure": {"cell": {"a": 5.43, "c": 10.141}, "sites": [["Cu", "2e", 0, 0, 0], ["Ga", "2b", 0.5, 0, 0.25], ["Cl", "8n", 0.2358, 0.2665, 0.6261]], "relaxed_in": "r²SCAN", "starting_structure": "a measured one from the Crystallography Open Database"}, "values": {"refractive_index_at_long_wavelengths": 1.77, "electronic_permittivity": 3.13, "refractive_index_at_589_nm": 1.8, "refractive_index_at_589_nm_by_polarisation": {"across c": 1.79, "along c": 1.82}, "birefringence_at_long_wavelengths": 0.02, "birefringence_at_589_nm": 0.026, "abbe_number": 32, "onset_of_direct_absorption_at_1_per_μm_eV": 3.89, "onset_above_band_gap_eV": 0.1, "onset_of_direct_absorption_at_10_per_μm_eV": 4.58, "direct_absorption_at_589_nm_per_μm": 0, "efficiency_of_an_ideal_solar_cell_0.5_μm_thick_by_direct_absorption_percent": 0.1}, "ground_state": {"method": "r²SCAN", "program": "dft", "energy_above_hull_meV_per_atom": 0, "magnetic_order": "none"}, "notes_on_the_results": {"notes": ["Every transition is moved up by 1.45 eV, which makes the least direct gap 3.84 eV, as in HSE06. The band gap in HSE06 is 3.79 eV, and without phonons nothing is absorbed between the two.", "The transition across r²SCAN's least direct gap, at Γ, is weak: its Kane energy 2|p|²/m is 0.79 eV, as a mean over polarisations (0.64 across c and 1.1 along c). That is summed over the 3 transitions within about 0.03 eV of the lowest. The first transition at that point whose mean Kane energy is 1 eV or more lies 2.23 eV higher.", "The polarisations' onsets lie close together: their spread, from where one reaches 1 per μm to where all do, is 0.05 eV.", "Up to 11 eV, the mean ε₂, smoothed, has 5 peaks, of which the lowest in energy and the most prominent are 1.3 at 4.7 eV, 2.7 at 7.7 eV, 2.0 at 8.7 eV and 5.4 at 10.4 eV."]}, "run_times": {"this_property": ["HSE06 single point with band energies (12 atoms, 75 k-points, bands at 5 k-points): 38 s on 16 vCPUs (AMD EPYC).", "r²SCAN single point with independent-particle optics, 2 runs (12 atoms, 75 k-points): 19 s (1 k-point for the optics, 22 empty bands) and 3.0 min (55 empty bands) on 4 vCPUs (AMD EPYC).", "Together these used 23 vCPU-minutes."]}}